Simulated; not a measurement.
{"formula": "Zn3MnSe4", "space_group": "P-43m", "property": "electric field gradients and quadrupole couplings", "method": {"name": "r²SCAN", "program": "dft", "known_error": "In our tests on 74 crystals, none a known magnet or with a U, 83 quadrupole couplings lay typically 10% from the measured ones, but small ones can be far off, and in four salts with nearly degenerate d orbitals Fe's Mössbauer splittings were mostly 1.6 to 3 times too large."}, "notes": ["The gradients are for atoms at rest. Vzz is the tensor's principal value of largest size. A coupling is the size of eQVzz/h, for the isotope's tabulated quadrupole moment Q (Stone, IAEA, INDC(NDS)-0833, 2021).", "The gradients are those of the magnetic state, whose order, uneven filling of the orbitals or slight distortion can give a site a gradient or an asymmetry that the structure's symmetry forbids. Where it makes a site's atoms differ, the largest is given. An NQR line leaves out the hyperfine field of that order, which would split it.", "The remaining notes are on the crystal's structure and ground state.", "r²SCAN can choose the wrong magnetic order, or give one to a crystal that really has none."], "caution": "The crystal's structure or ground state is in some doubt; see the notes after the results.", "structure": {"cell": {"a": 5.735}, "sites": [["Zn", "3c", 0, 0.5, 0.5], ["Mn", "1b", 0.5, 0.5, 0.5], ["Se", "4e", 0.2447, 0.2447, 0.2447]], "relaxed_in": "r²SCAN", "starting_structure": "a calculated one from the Alexandria database"}, "values": {"sites": {"Zn": {"Vzz_1e21_V_per_m2": -1.26, "asymmetry": 0.01, "Vzz_axis": "along ⟨100⟩", "isotope": "67Zn", "quadrupole_coupling_size_MHz": 3.72, "highest_NQR_line_MHz": 1.12}, "Mn": {"Vzz_1e21_V_per_m2": 0.017, "asymmetry": 0.0, "isotope": "55Mn", "quadrupole_coupling_size_MHz": 0.132, "highest_NQR_line_MHz": 0.04}, "Se": {"Vzz_1e21_V_per_m2": -6.45, "asymmetry": 0.01}}}, "ground_state": {"method": "r²SCAN", "program": "dft", "energy_above_hull_meV_per_atom": 123, "magnetic_order": "antiferromagnetic"}, "notes_on_the_results": {"notes": ["Among the atoms of Zn, Vzz lies along 3 different directions.", "The remaining notes are on the crystal's structure and ground state.", "Another structure of this formula, one built by analogy with a form of MgZn₃Se₄, in space group I-42m, lies 110 meV per atom below the crystal.", "Without a U, the gap in r²SCAN of a compound with moments on an open d shell can be several times too narrow."]}, "run_times": {"this_property": ["r²SCAN single point with electric field gradients (16 atoms, 128 k-points, spin-polarised): 21 s on 16 vCPUs (AMD EPYC)."]}}